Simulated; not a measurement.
{"title": "HF replacing Cl on (*O)₃SiCl, with a second HF as the proton's relay, on α-cristobalite SiO₂(101) with 4.9 Cl per nm²", "sort": "exchange of an end group", "process": "chemical etching, by neutral molecules or atoms in a vacuum, with no ions, light or solvent", "equation": "(*O)₃SiCl + HF(g) + HF(g) → (*O)₃SiF + HCl(g) + HF(g)", "notation": "A star marks an atom that is bound to the rest of the solid, a dot a dangling bond, and (g) one molecule or atom in the gas.", "surface": "α-cristobalite SiO₂(101) with 4.9 Cl per nm².", "molecules": ["HF, hydrogen fluoride"], "series": [{"series": "A molecule breaks one of a surface atom's bonds (the etchant: HF; the surface: α-cristobalite SiO₂(101) with 4.9 Cl per nm²; the site: 1; the bond: to Cl; the atom's end groups: Cl; the atom's bonds to the solid: 3)", "what_changes": "the proton's relay", "here": "HF"}, {"series": "A molecule breaks one of a surface atom's bonds (the etchant: HF; the proton's relay: HF; the atom's end groups: Cl; the atom's bonds to the solid: 3; the kind of bond: an end group's)", "what_changes": "the surface and its site", "here": "α-cristobalite SiO₂(101) with 4.9 Cl per nm²; site 1; (*O)₃SiCl; bond to Cl"}], "method": {"slab": "The slab was cut from the bulk crystal, with two sheets of tetrahedra. Its lowest layers are held at the bulk's places, and their cut bonds are capped with H. Its top was annealed with the learned potential PET-MAD-S 1.6, and r²SCAN+rVV10 then chose among several forms. For this record DFT relaxed all but the 40 held atoms of the slab's 104 (Si₃₂H₈O₅₆Cl₈), in a periodic cell of 12.86 by 12.86 Å at 99° (1.63 nm²) that is 25 Å high. The cell's sides and the held atoms' places were set beforehand, with our DFT code, another plane-wave PAW code.", "dft": "Plane-wave PAW DFT in VASP 6.6.1, with a cutoff of 500 eV, the Γ point alone, Gaussian smearing of 0.01 eV and a dipole correction. Each gas is one molecule in a box, at the same cutoff. The PAW datasets are VASP's Cl_h, F_GW_new, H_GW, O_GW_new and Si, whose projectors are applied in real space on slabs. Structures were converged on r²SCAN+rVV10's own forces, to 0.03 eV/Å unless a doubt says otherwise, by our optimiser, in which a learned potential only chooses the next point. Each energy is then a single point from a fresh start, with its total moment held at a whole number. Where a closed shell on a slab had orbitals that polarise easily, or a narrow gap, a start with opposed moments was tried too, and a triplet if that won, if the gap was narrow or, in r²SCAN+rVV10, if one atom had filled and empty levels close together. A molecule with a small gap was tried at other total moments. Other methods began from r²SCAN+rVV10's moments, and on a slab kept an open shell's total. The lowest state is given, and that search can miss a lower one. The values in HSE06-D3(BJ), rev-vdW-DF2 and RPBE are such single points on r²SCAN+rVV10's structures, and not those methods' own minima or saddles. RPBE has no dispersion term, so can put a state that dispersion binds, as it does a large adsorbed molecule, far too high. The values on a finer k-mesh are single points on the same structures. Short launches in RPBE start each run, seed its spins, and print the charges of r²SCAN+rVV10's orbitals, which they then hold still. Their energies and forces, of which VASP can warn, aren't used. HSE06's exact exchange is on VASP's coarser grid (PRECFOCK = Fast), which by an estimate puts about 1% of such cases off by 0.02 to 0.05 eV, or over 10% of a small value.", "search": "Paths were searched with the potential PET-MAD (PET-MAD-S 1.6, learned from r²SCAN without spin), with D3(BJ) added. From 1 choice of reacting atoms it relaxed 179 poses with the bonds half made, tried to climb from 28 of them to saddles, and drove the bonds from 16 other starts, and found 44 paths, repeats included. 4 of the lowest paths were then tried in DFT. The record gives one that runs downhill from the gas if there is one, and otherwise the lowest, preferring those without side reactions. Each saddle has a negative curvature in DFT, and was followed down on both sides. A lower path, or another reaction altogether, may exist. Any barrier between the gas and the path's start wasn't searched for in DFT. Beside those counts, a second search from 34 new starts, with another learned potential, offered DFT two further paths. The lowest product was also sought by a second search, from new starts. Adsorbed forms were then sought again, by 234 relaxations on PET-MAD, this time also keeping those in which a proton passes to a base. DFT relaxed none of the new forms.", "clusters": "A value “on a cluster” is the slab's in HSE06-D3(BJ), plus the named method's less HSE06-D3(BJ)'s on H5ClF2O3Si, which is cut from each structure around the reacting atoms, with H on its 3 cut bonds. A gas is its own cluster. Those runs are PySCF's, all-electron and scalar-relativistic (X2C), with density fitting and no counterpoise correction. The functionals are in x2c-TZVPPall with added diffuse functions, and the VV10 and rVV10 terms are evaluated on densities that were converged without them. CCSD(T) is on restricted Hartree–Fock orbitals in x2c-TZVPPall, with a frozen core, and without the empty natural orbitals that MP2 and HSE06 hardly fill. MP2 adds those orbitals and the step to x2c-QZVPPall with diffuse functions, without extrapolating. Whatever the cluster leaves out, such as most of a molecule's binding by dispersion, stays the hybrid's. As a test of the cut, the change from r²SCAN+rVV10 to HSE06-D3(BJ) in the barrier differs by 0.10 eV between cluster and slab, or 9% of that value. In six steps of deposition, ωB97M-V's values on a cluster lay a mean 0.07 eV (6%) from its values on the whole slab in our DFT code, mostly binding more, and 0.19 eV (25%) for one adsorption.", "zero_point_terms": "They are harmonic, from the vibrations of 9 atoms at and around the reacting bonds, with all the others held. DFT's are from central differences of 0.03 Å, which soften the turning of an X–H, so that a free H₂'s or HF's reads up to about 200i cm⁻¹. "}, "known_errors": ["Where 17 saddles from the same search were set against experiments, mostly for small molecules on silicon and metals, r²SCAN+rVV10's energy from the gas was off by 0.38 eV on average (70% of their mean size), and too low in 16. Against seven measured activation energies of eliminations from silanes, halodisilanes and germanes in the gas, r²SCAN+rVV10 with zero-point terms was off by 0.18 eV on average (8%), and missed our mark on the changes between like reactions (0.28 eV off, or about 100% of their mean size). On those molecules ωB97M-V (7%) and CCSD(T) (5%) met our marks. The highest step of one atom's removal didn't predict the measured activation energies of eight whole etches of Si and SiO₂, and missed our mark. Three of those, all by halogens or their atoms, had a stage for which no path to a stable product was found, and the other five were off by 0.8 eV on average (about 80%). These checks, and any counts of repeated searches, are from calculations in our DFT code, another code. The quickest 26 of 28 steps that were searched afresh in both codes had the same sort of outcome, though in one a search found only a part of the path. Their r²SCAN+rVV10 barriers and other energies differed by a mean 0.018 eV (under 2%), and by at most 0.05 eV but for two reaction energies (0.13 and 0.28 eV), whose searches probably found different products. The other 2 weren't compared.", "In a random 44 steps with a whole barrier, a harder search from another seed moved that by a mean 0.04 eV (3%), and lowered no highest saddle by over 0.05 eV, but in two it found only a barrier 0.3 or 0.5 eV (5 or 48%) higher. Of eight with a partial or stray path, it lowered one by 1.05 eV (75% of those barriers' mean). Of 11 with no barrier, it gave a saddle in one. ", "Energies are electronic ones, extrapolated to no smearing, with no zero-point, thermal or entropy terms and no spin–orbit coupling. They hold for this slab and coverage, and the slab's size wasn't varied for this case.", "A lower adsorbed form may still lie nearby. "], "reacting_bonds": {"mechanism_searched": "The reacting Si atom gains F, and the Cl atom from which it parts gains H. The proton goes by way of a second HF, which takes it and gives up one of its own.", "site_and_mechanism": "by a relay", "bonds_to_form": ["Si81–F105", "F107–H106", "Cl101–H108"], "bonds_to_break": ["F105–H106", "F107–H108", "Si81–Cl101"]}, "outcome": "One saddle was found on the path.", "values": [{"quantity": "barrier", "definition": "The energy of the saddle less that of the path's start.", "eV": {"r²SCAN+rVV10": 1.12, "CCSD(T) on a cluster": 1.38, "HSE06-D3(BJ)": 1.2, "rev-vdW-DF2": 1.05, "RPBE": 1.18, "ωB97M-V on a cluster": 1.22, "r²SCAN+rVV10 on a finer k-mesh": 1.12}, "agreement": "The slab's 3 methods with dispersion span 0.15 eV, or 13% of r²SCAN+rVV10's value.", "zero_point_term_to_add_eV": {"r²SCAN+rVV10": -0.07}}, {"quantity": "saddle's energy from the gas", "definition": "The energy of the saddle less that of the reactants apart. It's negative where the saddle lies below the gas's level.", "eV": {"r²SCAN+rVV10": 0.45, "CCSD(T) on a cluster": 0.95, "HSE06-D3(BJ)": 0.7, "rev-vdW-DF2": 0.5, "RPBE": 1.18, "ωB97M-V on a cluster": 0.74, "r²SCAN+rVV10 on a finer k-mesh": 0.45}, "agreement": "The slab's 3 methods with dispersion agree on the sign, and span 0.25 eV, or 56% of r²SCAN+rVV10's value. RPBE, without dispersion, has the same sign as r²SCAN+rVV10.", "zero_point_term_to_add_eV": {"r²SCAN+rVV10": 0.06}}, {"quantity": "reverse barrier", "definition": "The energy of the saddle less that of the path's end.", "eV": {"r²SCAN+rVV10": 1.53, "CCSD(T) on a cluster": 1.91, "HSE06-D3(BJ)": 1.59, "rev-vdW-DF2": 1.44, "RPBE": 1.7, "ωB97M-V on a cluster": 1.7, "r²SCAN+rVV10 on a finer k-mesh": 1.53}, "agreement": "The slab's 3 methods with dispersion span 0.15 eV, or 10% of r²SCAN+rVV10's value.", "zero_point_term_to_add_eV": {"r²SCAN+rVV10": -0.02}}, {"quantity": "adsorption energy", "definition": "The energy of the path's start less that of the reactants apart. It's negative where the gas binds, before it reacts. Only places near the reacting sites were searched.", "eV": {"r²SCAN+rVV10": -0.67, "CCSD(T) on a cluster": -0.43, "HSE06-D3(BJ)": -0.5, "rev-vdW-DF2": -0.54, "RPBE": 0.0, "ωB97M-V on a cluster": -0.48, "r²SCAN+rVV10 on a finer k-mesh": -0.67}, "agreement": "The slab's 3 methods with dispersion agree on the sign, and span 0.17 eV, or 25% of r²SCAN+rVV10's value.", "zero_point_term_to_add_eV": {"r²SCAN+rVV10": 0.13}}, {"quantity": "reaction energy", "definition": "The energy of the products apart less that of the reactants apart. It's negative where the step releases energy. The surface after was relaxed from this path's end, and may not be in its lowest form.", "eV": {"r²SCAN+rVV10": -0.55, "CCSD(T) on a cluster": -0.53, "HSE06-D3(BJ)": -0.42, "rev-vdW-DF2": -0.47, "RPBE": -0.58, "ωB97M-V on a cluster": -0.48, "r²SCAN+rVV10 on a finer k-mesh": -0.55}, "agreement": "The slab's 3 methods with dispersion agree on the sign, and span 0.13 eV, or 24% of r²SCAN+rVV10's value. RPBE, without dispersion, has the same sign as r²SCAN+rVV10.", "zero_point_term_to_add_eV": {"r²SCAN+rVV10": -0.03}}, {"quantity": "reaction energy before anything leaves", "definition": "The energy of the path's end less that of the reactants apart.", "eV": {"r²SCAN+rVV10": -1.08, "CCSD(T) on a cluster": -0.96, "HSE06-D3(BJ)": -0.89, "rev-vdW-DF2": -0.94, "RPBE": -0.52, "ωB97M-V on a cluster": -0.96, "r²SCAN+rVV10 on a finer k-mesh": -1.08}, "agreement": "The slab's 3 methods with dispersion agree on the sign, and span 0.19 eV, or 18% of r²SCAN+rVV10's value. RPBE, without dispersion, has the same sign as r²SCAN+rVV10.", "zero_point_term_to_add_eV": {"r²SCAN+rVV10": 0.08}}, {"quantity": "desorption energy of what leaves", "definition": "The energy of the products apart less that of the path's end. It includes the surface's relaxation afterwards, and no barrier to it was searched for.", "eV": {"r²SCAN+rVV10": 0.53, "CCSD(T) on a cluster": 0.43, "HSE06-D3(BJ)": 0.48, "rev-vdW-DF2": 0.46, "RPBE": -0.06, "ωB97M-V on a cluster": 0.48, "r²SCAN+rVV10 on a finer k-mesh": 0.53}, "agreement": "The slab's 3 methods with dispersion agree on the sign, and span 0.07 eV, or 13% of r²SCAN+rVV10's value. RPBE, without dispersion, has the opposite sign to r²SCAN+rVV10.", "zero_point_term_to_add_eV": {"r²SCAN+rVV10": -0.11}}], "rate_constants": {"about": "log₁₀ of rates in s⁻¹ over one saddle at one site, by harmonic transition-state theory. Each takes its method's energies, and r²SCAN+rVV10's quantum vibrations of the atoms that the zero-point terms cover, with those under 50 cm⁻¹ raised to that. The spread is that of the methods with dispersion. It isn't the whole error, since tunnelling, other paths, anharmonic motion and the other atoms' entropy are left out. None is given where a barrier is too low for the theory, or from a molecule that the method binds by under 3kT. They haven't been checked against measurements, and aren't rates of growth or etching.", "tables": [{"of": "From the path's start over the saddle. The molecule can desorb instead, so this doesn't rank gases by how readily they react.", "rates": [{"celsius": 25, "log10_per_second": {"r²SCAN+rVV10": -6.2, "CCSD(T) on a cluster": -10.6, "HSE06-D3(BJ)": -7.5, "rev-vdW-DF2": -4.9, "RPBE": null, "ωB97M-V on a cluster": -7.9}, "spread_in_decades": 5.7}, {"celsius": 250, "log10_per_second": {"r²SCAN+rVV10": 1.1, "CCSD(T) on a cluster": -1.4, "HSE06-D3(BJ)": 0.3, "rev-vdW-DF2": 1.8, "RPBE": null, "ωB97M-V on a cluster": 0.2}, "spread_in_decades": 3.2}, {"celsius": 600, "log10_per_second": {"r²SCAN+rVV10": 4.9, "CCSD(T) on a cluster": 3.4, "HSE06-D3(BJ)": 4.5, "rev-vdW-DF2": 5.4, "RPBE": null, "ωB97M-V on a cluster": 4.3}, "spread_in_decades": 2.0}]}, {"of": "Backwards from the path's end over the saddle. The molecule can desorb instead, so this doesn't rank gases by how readily they react.", "rates": [{"celsius": 25, "log10_per_second": {"r²SCAN+rVV10": -14.3, "CCSD(T) on a cluster": -20.8, "HSE06-D3(BJ)": -15.4, "rev-vdW-DF2": -12.8, "RPBE": null, "ωB97M-V on a cluster": -17.2}, "spread_in_decades": 8.0}, {"celsius": 250, "log10_per_second": {"r²SCAN+rVV10": -3.7, "CCSD(T) on a cluster": -7.4, "HSE06-D3(BJ)": -4.3, "rev-vdW-DF2": -2.8, "RPBE": null, "ωB97M-V on a cluster": -5.4}, "spread_in_decades": 4.6}, {"celsius": 600, "log10_per_second": {"r²SCAN+rVV10": 1.8, "CCSD(T) on a cluster": -0.4, "HSE06-D3(BJ)": 1.5, "rev-vdW-DF2": 2.4, "RPBE": null, "ωB97M-V on a cluster": 0.8}, "spread_in_decades": 2.8}]}]}, "notes": ["A separate search over sites and conformers found no product of this equation alone that lies more than 0.05 eV below this path's."], "states": {"about": "All of these are r²SCAN+rVV10's, unless a key names another method. An atom's number is its place in the cell, and a bonded neighbour is any atom within about 1.3 times the sum of the covalent radii, which at a saddle can be a mere contact. Energies count from the surface before the step, with any arriving gas far away. An imaginary wavenumber is from DFT's curvature along a direction that the optimiser's model gave, so its size is roughly a lower limit. Stiff vibrations are the harmonic ones above 1300 cm⁻¹, of the atoms around the reacting bonds alone. A slab's gap and edges are those of the whole thin slab at its k-points, surface states and underside included, so they aren't the material's own. Where a molecule has no bound empty level, its LUMO is a state of its box. The dipole is the whole cell's, and is positive where its positive end is on top. Bader's charges are from VASP's smooth valence density, in basins that critic2 found, and in tests lay up to 0.23 e from those of our DFT code (about 6% of Si's, and 10% of H's). ", "in_order": [{"state": "the surface before the step", "is": "a minimum", "lengths_Å": {"Si81–Cl101": 2.01}, "bonded_neighbours_Å": {"Si81": "O85 1.61, O78 1.61, O57 1.62, Cl101 2.01", "Cl101": "Si81 2.01"}, "bader_charges_e": {"Si81": 3.18, "Cl101": -0.75}, "gap_eV": {"r²SCAN+rVV10": 6.8, "HSE06-D3(BJ)": 7.76}, "band_edges_from_the_vacuum_eV": {"r²SCAN+rVV10": {"highest_filled": -8.57, "lowest_empty": -1.77}, "HSE06-D3(BJ)": {"highest_filled": -9.28, "lowest_empty": -1.51}}, "dipole_e_Å": -0.62}, {"state": "the first arriving gas", "is": "a molecule of HF", "lengths_Å": {"F105–H106": 0.92}, "stiff_vibrations_per_cm": [4055], "bonded_neighbours_Å": {"F105": "H106 0.92", "H106": "F105 0.92"}, "bader_charges_e": {"F105": -0.77, "H106": 0.77}, "homo_lumo_gap_eV": {"r²SCAN+rVV10": 9.72, "HSE06-D3(BJ)": 10.73}}, {"state": "the second arriving gas", "is": "a molecule of HF", "lengths_Å": {"F107–H108": 0.92}, "stiff_vibrations_per_cm": [4055], "bonded_neighbours_Å": {"F107": "H108 0.92", "H108": "F107 0.92"}, "bader_charges_e": {"F107": -0.77, "H108": 0.77}, "homo_lumo_gap_eV": {"r²SCAN+rVV10": 9.72, "HSE06-D3(BJ)": 10.73}}, {"state": "the path's start", "is": "a minimum", "energy_eV": -0.67, "lengths_Å": {"Si81–F105": 4.04, "F107–H106": 1.65, "Cl101–H108": 2.14, "F105–H106": 0.94, "F107–H108": 0.94, "Si81–Cl101": 2.05}, "stiff_vibrations_per_cm": [3583, 3687], "bonded_neighbours_Å": {"Si81": "O85 1.60, O78 1.61, O57 1.61, Cl101 2.05", "Cl101": "Si81 2.05", "F105": "H106 0.94", "H106": "F105 0.94", "F107": "H108 0.94", "H108": "F107 0.94"}, "bader_charges_e": {"Si81": 3.19, "Cl101": -0.74, "F105": -0.81, "H106": 0.78, "F107": -0.8, "H108": 0.78, "sum over the atoms from the gas": -0.05}, "gap_eV": {"r²SCAN+rVV10": 6.64, "HSE06-D3(BJ)": 7.62}, "dipole_e_Å": -0.6}, {"state": "the saddle", "is": "a saddle", "energy_eV": 0.45, "lengths_Å": {"Si81–F105": 1.85, "F107–H106": 1.2, "Cl101–H108": 1.7, "F105–H106": 1.1, "F107–H108": 1.05, "Si81–Cl101": 2.29}, "angles_deg": {"H106–F105–Si81": 120, "Cl101–Si81–F105": 81, "F105–H106–F107": 165, "H108–F107–H106": 89, "F107–H108–Cl101": 154, "Si81–Cl101–H108": 97}, "imaginary_wavenumber_per_cm": 265, "stiff_vibrations_per_cm": [1365, 1587, 2338], "bonded_neighbours_Å": {"Si81": "O85 1.61, O78 1.63, O57 1.65, F105 1.85, Cl101 2.29", "Cl101": "Si81 2.29", "F105": "H106 1.10, Si81 1.85", "H106": "F105 1.10, F107 1.20", "F107": "H108 1.05, H106 1.20", "H108": "F107 1.05"}, "bader_charges_e": {"Si81": 3.2, "Cl101": -0.65, "F105": -0.83, "H106": 0.76, "F107": -0.73, "H108": 0.67}, "gap_eV": {"r²SCAN+rVV10": 6.56, "HSE06-D3(BJ)": 7.53}, "dipole_e_Å": -0.42}, {"state": "the path's end", "is": "a minimum", "energy_eV": -1.08, "lengths_Å": {"Si81–F105": 1.59, "F107–H106": 0.93, "Cl101–H108": 1.29, "F105–H106": 1.76, "F107–H108": 1.93, "Si81–Cl101": 3.64}, "stiff_vibrations_per_cm": [2786, 3793], "bonded_neighbours_Å": {"Si81": "F105 1.59, O78 1.60, O85 1.60, O57 1.61", "Cl101": "H108 1.29", "F105": "Si81 1.59", "H106": "F107 0.93", "F107": "H106 0.93", "H108": "Cl101 1.29"}, "bader_charges_e": {"Si81": 3.26, "Cl101": -0.35, "F105": -0.84, "H106": 0.81, "F107": -0.81, "H108": 0.35}, "gap_eV": {"r²SCAN+rVV10": 6.19, "HSE06-D3(BJ)": 7.15}, "dipole_e_Å": -0.81}, {"state": "the surface after the step", "is": "a minimum", "lengths_Å": {"Si81–F105": 1.57}, "bonded_neighbours_Å": {"Si81": "F105 1.57, O85 1.61, O78 1.61, O57 1.61", "F105": "Si81 1.57"}, "bader_charges_e": {"Si81": 3.26, "F105": -0.84}, "gap_eV": {"r²SCAN+rVV10": 6.79, "HSE06-D3(BJ)": 7.75}, "band_edges_from_the_vacuum_eV": {"r²SCAN+rVV10": {"highest_filled": -8.61, "lowest_empty": -1.83}, "HSE06-D3(BJ)": {"highest_filled": -9.32, "lowest_empty": -1.57}}, "dipole_e_Å": -0.67}, {"state": "the first leaving gas", "is": "a molecule of HCl", "lengths_Å": {"Cl101–H108": 1.28}, "stiff_vibrations_per_cm": [2973], "bonded_neighbours_Å": {"Cl101": "H108 1.28", "H108": "Cl101 1.28"}, "bader_charges_e": {"Cl101": -0.29, "H108": 0.29}, "homo_lumo_gap_eV": {"r²SCAN+rVV10": 7.8, "HSE06-D3(BJ)": 8.31}}, {"state": "the second leaving gas", "is": "a molecule of HF", "lengths_Å": {"F107–H106": 0.92}, "stiff_vibrations_per_cm": [4046], "bonded_neighbours_Å": {"H106": "F107 0.92", "F107": "H106 0.92"}, "bader_charges_e": {"H106": 0.76, "F107": -0.75}, "homo_lumo_gap_eV": {"r²SCAN+rVV10": 9.72, "HSE06-D3(BJ)": 10.73}}]}, "structures": {"about": "Positions in Å of the reacting groups and the atoms that hold them, with the vacuum along +z. The minima and saddles are r²SCAN+rVV10's. The slab is periodic in its plane, so two bonded atoms may be printed a cell apart.", "the path's start": "O57 5.42 10.99 11.82; O78 4.00 13.12 12.35; Si81 5.28 12.26 12.80; O85 6.61 13.16 12.84; Cl101 4.99 11.64 14.73; F105 8.97 11.68 14.36; H106 8.50 12.24 14.96; F107 7.43 13.10 15.88; H108 6.61 12.75 15.59", "the saddle": "O57 5.41 11.06 11.85; O78 4.06 13.07 12.31; Si81 5.34 12.28 12.97; O85 6.69 13.15 12.87; Cl101 4.58 13.16 14.94; F105 5.98 11.00 14.13; H106 6.35 11.29 15.13; F107 6.54 11.82 16.18; H108 5.78 12.51 15.95", "the path's end": "O57 5.37 11.00 11.74; O78 3.93 13.08 12.38; Si81 5.23 12.24 12.76; O85 6.56 13.14 12.82; Cl101 4.80 14.73 15.39; F105 5.07 11.63 14.23; H106 6.25 11.97 15.49; F107 6.84 12.43 16.04; H108 5.80 14.04 15.84"}, "run_times": ["search for the step's paths with the learned potential PET-MAD and D3(BJ) (108 atoms): 1,063 s on 16 vCPUs (Intel Xeon).", "starts for a second search with the learned potential PET-MAD and D3(BJ) (108 atoms): 286 s on 8 vCPUs (AMD EPYC).", "searches for saddles and their ends with a learned potential, and not DFT (108 atoms): 33 s on one shared H100.", "single points on a second search's paths with the learned potential PET-MAD and D3(BJ) (108 atoms): 111 s on 4 vCPUs (AMD EPYC).", "search for the lowest product with the learned potential PET-MAD and D3(BJ), 2 runs (106 to 108 atoms): 136 to 195 s each on 16 vCPUs (AMD EPYC, Intel Xeon).", "first guesses at the step's saddles with the learned potential PET-MAD and D3(BJ) (106 atoms): 440 s on 16 vCPUs (AMD EPYC).", "relaxations with a learned potential, and not DFT (104 atoms): 26 s on one shared H100.", "checks of the proposed structures with the learned potential PET-MAD and D3(BJ) (106 atoms): 20 s on 8 vCPUs (Intel Xeon).", "search for adsorbed complexes with the learned potential PET-MAD and D3(BJ), 2 runs (108 atoms): 307 to 387 s each on 16 vCPUs (Intel Xeon).", "single points of a molecule or a capped cluster in HSE06-D3(BJ), ωB97M-V, r²SCAN+rVV10, in a triple-zeta basis, in PySCF, 8 runs (2 to 12 atoms): 9 to 77 s each on 8 vCPUs (AMD EPYC).", "CCSD(T) of a molecule or a capped cluster in a triple-zeta basis, with MP2 in a quadruple-zeta one, in PySCF, 5 runs (2 to 8 atoms): 6 to 55 s each on 8 vCPUs (AMD EPYC).", "CCSD(T) of a molecule or a capped cluster in a triple-zeta basis, with MP2 in a quadruple-zeta one, in PySCF, 3 runs (12 atoms): 174 to 194 s each on 16 vCPUs (Intel Xeon)."]}